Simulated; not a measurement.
{"formula": "Zr3CoGe3", "space_group": "C2/m", "property": "altermagnetism and spin splitting", "method": {"name": "r²SCAN", "program": "dft", "known_error": "Its classing of a given order agreed with a second analysis for all 137 antiferromagnets in our tests, so it is as sure as the calculated order and structure."}, "notes": ["In the calculated order, spins are opposed in half of the Co–Co pairs at 3.62 Å and in all at 3.90 Å. The real crystal's pattern can be another.", "The remaining notes are on the crystal's structure and ground state.", "r²SCAN puts the magnetic metals Cr, Fe and Co too low in energy beside many of their compounds, so one that has been made can seem unstable, most of all where that element is among its competing phases."], "caution": "The crystal's structure or ground state is in some doubt; see the notes after the results.", "values": {"is_altermagnet": false, "largest_spin_moment_within_a_sphere_μB": 0.66}, "structure": {"cell": {"a": 9.952, "b": 3.904, "c": 13.327, "beta": 109.66}, "sites": [["Zr", "4i", 0.0191, 0, 0.3815], ["Zr", "4i", 0.1043, 0, 0.9219], ["Zr", "4i", 0.2394, 0, 0.2331], ["Co", "4i", 0.2623, 0, 0.6171], ["Ge", "4i", 0.3514, 0, 0.4614], ["Ge", "4i", 0.3782, 0, 0.9241], ["Ge", "4i", 0.4799, 0, 0.7638]], "relaxed_in": "r²SCAN", "starting_structure": "a guess, made by putting other elements into a known structure and scaling its cell"}, "ground_state": {"method": "r²SCAN", "program": "dft", "energy_above_hull_meV_per_atom": 9, "magnetic_order": "antiferromagnetic"}, "notes_on_the_results": {"notes": ["It isn't an altermagnet, since a translation takes one spin's atoms to the other's, which makes the two spins' bands the same at every k-point. None of the orders that were searched is one.", "The remaining notes are on the crystal's structure and ground state.", "DFT often gives a metal weak moments that the real one lacks, so this one's may not be real."]}}